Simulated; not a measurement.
{"material": "amorphous Sb₂₇Ge₁₇Te₅₀Se₆", "nominal_atomic_percent": {"Ge": 17.0, "Sb": 27.0, "Se": 6.0, "Te": 50.0}, "how_its_cells_were_made": "A learned potential (a NEP) cooled 6 melts of about 100 atoms (starting temperature 1200 K) at 0.7 to 6.3 K/ps, under 0.3 GPa, and another, PET-MAD, annealed them. VASP, in r²SCAN+rVV10 without spin, then relaxed each glass's atoms and volume at 0 K. The melts were cooled under a load, which was chosen to bring six trial glasses near their measured densities. So fast a quench leaves more disorder than a real glass has, and the composition may really crystallise or unmix.", "cell": "Number 6 of 6. One cell's values scatter about the glass's.", "atoms_in_the_cell": {"Ge": 17, "Sb": 28, "Se": 6, "Te": 51}, "structure": {"method": "A learned potential's quench, last relaxed in r²SCAN+rVV10 by our DFT code.", "cubic_cell_side_angstrom": 15.064, "positions_angstrom": {"Ge": [[13.47, 7.04, 14.46], [7.01, 3.48, 13.46], [0.54, 3.49, 8.32], [5.91, 10.1, 0.91], [1.67, 1.44, 11.33], [9.04, 11.4, 3.12], [3.93, 5.86, 7.16], [8.55, 3.2, 9.99], [6.5, 12.56, 0.61], [5.71, 7.74, 12.47], [14.26, 10.55, 12.11], [8.12, 11.85, 8.19], [3.63, 9.35, 12.63], [7.69, 6.78, 7.05], [14.91, 7.33, 4.24], [4.62, 2.25, 9.45], [10.53, 4.19, 13.69]], "Sb": [[3.06, 14.1, 13.45], [10.27, 7.65, 9.62], [9.85, 2.81, 3.22], [4.49, 9.66, 8.71], [12.79, 11.77, 1.26], [1.51, 14.45, 7.95], [1.04, 9.84, 1.57], [14.31, 3.15, 4.06], [5.59, 4.24, 0.97], [7.48, 0.42, 8.25], [6.86, 7.75, 2.92], [10.76, 11.27, 14.29], [11.12, 8.82, 4.77], [12.77, 2.94, 12.93], [0.71, 11.55, 5.28], [13.11, 0.24, 1.45], [1.97, 3.96, 4.85], [4.39, 11.46, 3.57], [12.88, 5.77, 6.87], [6.6, 3.3, 5.34], [14.31, 13.98, 6.21], [0.69, 7.63, 9.62], [6.62, 11.64, 11.6], [7.47, 14.58, 4.19], [2.08, 2.44, 0.81], [9.49, 14.6, 12.06], [2.79, 7.02, 1.63], [0.39, 12.4, 9.78]], "Se": [[3.71, 11.18, 11.13], [3.29, 14.79, 10.91], [6.2, 13.64, 13.56], [7.39, 1.96, 2.82], [0.63, 5.8, 2.35], [2.23, 2.38, 6.92]], "Te": [[9.27, 2.62, 6.05], [9.49, 12.03, 10.62], [14.06, 5.32, 12.36], [12.35, 5.85, 4.12], [11.08, 11.75, 4.68], [3.37, 12.33, 6.08], [0.78, 6.17, 6.69], [11.94, 13.62, 13.13], [0.26, 0.61, 3.18], [13.35, 9.04, 6.59], [11.09, 6.12, 0.3], [2.85, 3.73, 10.91], [8.38, 5.94, 4.52], [14.89, 11.83, 14.41], [6.83, 8.85, 10.2], [7.27, 9.61, 13.7], [14.83, 0.96, 9.61], [3.56, 7.06, 9.66], [13.0, 2.99, 0.77], [0.55, 0.64, 13.54], [1.05, 8.49, 12.49], [6.54, 1.74, 11.46], [13.26, 9.16, 2.28], [7.25, 6.44, 0.44], [10.3, 5.12, 8.46], [9.4, 13.93, 6.92], [5.34, 8.07, 6.27], [13.34, 2.82, 6.72], [2.31, 8.86, 4.0], [11.21, 0.36, 3.58], [12.1, 9.01, 12.84], [1.2, 12.47, 2.62], [3.63, 2.21, 3.23], [3.55, 10.73, 14.91], [13.02, 12.69, 8.39], [8.93, 13.36, 1.35], [5.85, 13.27, 9.03], [1.34, 10.09, 8.32], [4.67, 5.79, 3.36], [9.44, 9.18, 1.88], [6.02, 4.31, 8.22], [7.03, 11.39, 4.89], [5.56, 0.58, 6.09], [9.12, 2.2, 14.65], [5.13, 14.05, 2.43], [8.69, 5.14, 12.02], [9.37, 9.0, 7.23], [10.63, 1.43, 10.34], [4.33, 1.2, 14.66], [12.7, 9.08, 9.39], [3.21, 4.9, 14.59]]}}, "density": {"method": "The volume that VASP's r²SCAN+rVV10 gave after the learned potential's quench.", "known_error": "It was about 4% under the measured density in 32 chalcogenide glasses and films.", "g_per_cm3": 5.65}, "thermal_conductivity": {"method": "Calculated by the harmonic theory of Allen and Feldman, in r²SCAN+rVV10 without spin, by our plane-wave PAW DFT code. That relaxed the cell's atoms again at its volume, to 0.003 eV/Å, and found its force constants by perturbation theory, at 300 eV and Γ. They were interpolated to 4×4×4 wavevectors, with the long-ranged forces of the Born charges. A mode's diffusivity sums its couplings to the others by the heat flux, and we gave that sum's delta function a Gaussian's standard deviation of 0.28 meV, which is four spacings of the lower half of the modes. The modes have Bose–Einstein statistics, and the structure is frozen at every temperature. Anharmonicity, the long free paths of sound waves, any electrons' heat and a film's interfaces are left out.", "known_error": "It usually reads low, and it failed its check on changes. For about 35 chalcogenide glasses and films at room temperature, it gave a median of about 0.75 of the measured value, and 0.6 to 1.15 for eight in ten. Most bulk selenides read about 0.7, as did Ge₂Sb₂Te₅, the best-measured film, while one laboratory's films and two Te-rich glasses mostly read high. It followed the changes among bulk Ge–Ga–Se glasses, but among like tellurides it did worse than assuming none. Other temperatures are unchecked, and many such glasses soften or crystallise below 600 K.", "cautions": ["Some of these results are doubtful; see the notes after them."], "at_300_k_w_per_m_k": 0.152, "along_x_y_and_z_at_300_k_w_per_m_k": [0.14, 0.158, 0.158], "by_temperature_w_per_m_k": {"100 K": 0.142, "150 K": 0.148, "200 K": 0.15, "250 K": 0.151, "300 K": 0.152, "400 K": 0.153, "500 K": 0.153, "600 K": 0.153}, "notes_on_the_results": {"cautions": ["In this cell, some interpolated modes away from Γ are imaginary, and are left out."]}}, "dielectric_response": {"method": "Perturbation theory in r²SCAN+rVV10 by our DFT code, on one shifted k-point, with the ions' part from the harmonic modes at Γ. One soft mode can dominate that part in a cell.", "known_error": "These weren't checked against measurements, and defect levels in a quenched cell's gap can inflate them. In 99 chalcogenide cells the electronic constant was a median 6% above that of a method in VASP, and the static one 9%. In this cell, the program warned that the k-points may be too few for this response.", "electronic_dielectric_constant": 18.9, "static_dielectric_constant": 47.4, "mean_born_charges_e": {"Ge": 2.19, "Sb": 3.18, "Se": -2.54, "Te": -2.18}}, "notes_on_the_results": {"remarks": ["5 of the 6 melts showed Bragg peaks at first, and ended amorphous only when cooled again, faster."]}, "run_times": ["r²SCAN+rVV10 relaxation, perturbation theory with a field and Allen–Feldman sums in our DFT code (102 atoms): 3,085 s on 16 vCPUs (AMD EPYC)."]}